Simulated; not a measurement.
{"title": "SF₄ breaking its S–F bond, on bare InP(110)", "sort": "an etchant's dissociation", "process": "chemical etching, by neutral molecules or atoms in a vacuum, with no ions, light or solvent", "equation": "the surface + SF₄(g) → 2 F (each on 1 In) + SF₂ (on 1 P)", "notation": "A star marks an atom that is bound to the rest of the solid, a dot a dangling bond, and (g) one molecule or atom in the gas.", "surface": "bare InP(110).", "molecules": ["SF₄, sulfur tetrafluoride"], "series": [{"series": "A molecule breaks one of its bonds on a bare surface (the surface: bare InP(110))", "what_changes": "the etchant", "here": "SF₄"}, {"series": "A molecule breaks one of its bonds on a bare surface (the etchant: SF₄)", "what_changes": "the surface and its site", "here": "bare InP(110)"}], "method": {"slab": "The slab was cut from the bulk crystal, with 5 atomic layers and a bare, relaxed back. The lowest 2 are held. For this record DFT relaxed all but the 24 held atoms of the slab's 60 (In₃₀P₃₀), in a periodic cell of 12.49 by 11.77 Å at 90° (1.47 nm²) that is 25 Å high.", "dft": "Plane-wave PAW DFT, with a cutoff of 570 eV (around which the plane waves fade out), a 2×2 mesh of k-points shifted from Γ by 0.5 and 0.5 of a step, Gaussian smearing of 0.01 eV and a dipole correction. Each gas is one molecule in a box, at the same cutoff. Structures were converged on r²SCAN+rVV10's own forces, to 0.03 eV/Å unless a doubt says otherwise, by our optimiser, in which a learned potential only chooses the next point. Each energy is then a single point with a search for lower electronic states, magnetic ones included. The values in HSE06-D3(BJ), rev-vdW-DF2, RPBE and ωB97M-V are such single points on r²SCAN+rVV10's structures, and not those methods' own minima or saddles. RPBE has no dispersion term, so can put a state that dispersion binds, as it does a large adsorbed molecule, far too high.", "search": "Paths were searched with the potential PET-MAD (PET-MAD-S 1.6, learned from r²SCAN without spin), with D3(BJ) added. From 8 choices of reacting atoms it relaxed 102 poses with the bonds half made, tried to climb from 17 of them to saddles, and drove the bonds from 10 other starts, and found 9 paths, repeats included. The choices were of these sorts: with only F drawn to In; with F drawn to In and S to P; with F drawn to In and S to In. 7 of the lowest paths were then tried in DFT. The record gives one that runs downhill from the gas if there is one, and otherwise the lowest, preferring those without side reactions. Each saddle has a negative curvature in DFT, and was followed down on both sides. A lower path, or another reaction altogether, may exist. Any barrier between the gas and the path's start wasn't searched for in DFT. Beside those counts, a second search from 40 new starts, with another learned potential, offered DFT two further paths. The lowest product was sought from poses of the whole gas, and then by 662 relaxations in another learned potential, with the fragments set down at random sites or as in like cases' products. DFT relaxed 7 of the forms that those searches gave. The times that are listed leave out those searches' runs on the potentials.", "zero_point_terms": "They are harmonic, from the vibrations of 13 atoms at and around the reacting bonds, with all the others held.", "warnings": "The optimiser's points go through the program's interface for dynamics, which can warn of a trajectory's energy whenever the search jumps to an unrelated structure. A real change of electronic state at a given structure shows against its single point, and is then listed as a doubt."}, "known_errors": ["This sort of step hasn't been checked against measurements. Where 17 saddles from the same search were set against experiments, mostly for small molecules on silicon and metals, r²SCAN+rVV10's energy from the gas was off by 0.38 eV on average (70% of their mean size), and too low in 16.", "In a random 44 steps with a whole barrier, a harder search from another seed moved that by a mean 0.04 eV (3%), and lowered no highest saddle by over 0.05 eV, but in two it found only a barrier 0.3 or 0.5 eV (5 or 48%) higher. Of eight with a partial or stray path, it lowered one by 1.05 eV (75% of those barriers' mean). Of 11 with no barrier, it gave a saddle in one. ", "Energies are electronic ones, extrapolated to no smearing, with no zero-point, thermal or entropy terms and no spin–orbit coupling. They hold for this slab and coverage, and the slab's size wasn't varied for this case.", "The usual search tries only some starts, at nearby pairs of sites, so for a dissociation it can miss a much easier route, such as an attack from another side or by a farther atom."], "doubts": ["Some of these results are doubtful; see the notes after them."], "reacting_bonds": {"mechanism_searched": "One S–F bond parts. The halves were drawn towards open atoms of the surface, but are free to end anywhere, or to part further.", "site_and_mechanism": "with F drawn to In and S to In", "bonds_to_break": ["F64–S61"], "pairs_that_the_search_drew_together": ["In49–F64", "In51–S61"]}, "outcome": "One saddle was found on the path. The lowest product found with no other bond of the gas parted is F (on 1 In) + SF₃ (on 1 P).", "values": [{"quantity": "barrier", "definition": "The energy of the saddle less that of the path's start.", "eV": {"r²SCAN+rVV10": 0.09, "HSE06-D3(BJ)": 0.19, "rev-vdW-DF2": 0.07, "RPBE": 0.25, "ωB97M-V": 0.16}, "agreement": "The slab's 4 methods with dispersion span 0.12 eV.", "zero_point_term_to_add_eV": {"r²SCAN+rVV10": -0.02}}, {"quantity": "saddle's energy from the gas", "definition": "The energy of the saddle less that of the reactants apart. It's negative where the saddle lies below the gas's level.", "eV": {"r²SCAN+rVV10": -0.78, "HSE06-D3(BJ)": -0.52, "rev-vdW-DF2": -0.68, "RPBE": 0.16, "ωB97M-V": -0.41}, "agreement": "The slab's 4 methods with dispersion agree on the sign, and span 0.37 eV, or 47% of r²SCAN+rVV10's value. RPBE, without dispersion, has the opposite sign to r²SCAN+rVV10.", "zero_point_term_to_add_eV": {"r²SCAN+rVV10": -0.02}}, {"quantity": "reverse barrier", "definition": "The energy of the saddle less that of the path's end.", "eV": {"r²SCAN+rVV10": 0.82, "HSE06-D3(BJ)": 0.84, "rev-vdW-DF2": 0.9, "RPBE": 0.98, "ωB97M-V": 1.04}, "agreement": "The slab's 4 methods with dispersion span 0.22 eV, or 27% of r²SCAN+rVV10's value.", "zero_point_term_to_add_eV": {"r²SCAN+rVV10": 0.02}}, {"quantity": "reaction energy", "definition": "The energy of the path's end less that of the reactants apart. It's negative where the step releases energy. The product is the minimum in which this path ends, and may not be the lowest.", "eV": {"r²SCAN+rVV10": -1.61, "HSE06-D3(BJ)": -1.35, "rev-vdW-DF2": -1.58, "RPBE": -0.81, "ωB97M-V": -1.45}, "agreement": "The slab's 4 methods with dispersion agree on the sign, and span 0.26 eV, or 16% of r²SCAN+rVV10's value. RPBE, without dispersion, has the same sign as r²SCAN+rVV10.", "zero_point_term_to_add_eV": {"r²SCAN+rVV10": -0.04}}, {"quantity": "reaction energy to the lowest product found", "definition": "The energy of the same bond's splitting, to the lowest product of a separate search over sites and conformers, which a learned potential proposed and DFT relaxed. No path to that product was calculated. This case's series take this value. In it S61 is bonded to F63, F65, F64 and P57; F62 is bonded to In53.", "eV": {"r²SCAN+rVV10": -1.71, "HSE06-D3(BJ)": -1.63, "rev-vdW-DF2": -1.64, "RPBE": -1.0, "ωB97M-V": -1.68}, "agreement": "The slab's 4 methods with dispersion agree on the sign, and span 0.08 eV, or 5% of r²SCAN+rVV10's value. RPBE, without dispersion, has the same sign as r²SCAN+rVV10."}], "rate_constants": {"about": "log₁₀ of rates in s⁻¹ over one saddle at one site, by harmonic transition-state theory. Each takes its method's energies, and r²SCAN+rVV10's quantum vibrations of the atoms that the zero-point terms cover, with those under 50 cm⁻¹ raised to that. The spread is that of the methods with dispersion. It isn't the whole error, since tunnelling, other paths, anharmonic motion and the other atoms' entropy are left out. None is given where a barrier is too low for the theory, or from a molecule that the method binds by under 3kT. They haven't been checked against measurements, and aren't rates of growth or etching.", "tables": [{"of": "From the gas over the saddle. It's for a free site and an ideal gas at 1 Torr, and holds while adsorbed molecules mostly desorb again. None is given where they would mostly fill the site.", "rates": [{"celsius": 250, "log10_per_second": {"r²SCAN+rVV10": null, "HSE06-D3(BJ)": null, "rev-vdW-DF2": null, "RPBE": -1.2, "ωB97M-V": 4.4}}, {"celsius": 600, "log10_per_second": {"r²SCAN+rVV10": null, "HSE06-D3(BJ)": 3.8, "rev-vdW-DF2": null, "RPBE": -0.2, "ωB97M-V": 3.2}}]}, {"of": "From the path's start over the saddle. The molecule can desorb instead, so this doesn't rank gases by how readily they react.", "rates": [{"celsius": 25, "log10_per_second": {"r²SCAN+rVV10": 10.9, "HSE06-D3(BJ)": 9.3, "rev-vdW-DF2": 11.2, "RPBE": 8.2, "ωB97M-V": 9.8}, "spread_in_decades": 1.9}, {"celsius": 250, "log10_per_second": {"r²SCAN+rVV10": 11.5, "HSE06-D3(BJ)": 10.6, "rev-vdW-DF2": 11.7, "RPBE": null, "ωB97M-V": 10.9}, "spread_in_decades": 1.1}, {"celsius": 600, "log10_per_second": {"r²SCAN+rVV10": 11.8, "HSE06-D3(BJ)": 11.3, "rev-vdW-DF2": 12.0, "RPBE": null, "ωB97M-V": 11.5}, "spread_in_decades": 0.7}]}, {"of": "Backwards from the path's end over the saddle.", "rates": [{"celsius": 25, "log10_per_second": {"r²SCAN+rVV10": -2.3, "HSE06-D3(BJ)": -2.5, "rev-vdW-DF2": -3.6, "RPBE": -4.9, "ωB97M-V": -6.0}, "spread_in_decades": 3.7}, {"celsius": 250, "log10_per_second": {"r²SCAN+rVV10": 3.8, "HSE06-D3(BJ)": 3.7, "rev-vdW-DF2": 3.0, "RPBE": 2.3, "ωB97M-V": 1.7}, "spread_in_decades": 2.1}, {"celsius": 600, "log10_per_second": {"r²SCAN+rVV10": 7.0, "HSE06-D3(BJ)": 6.9, "rev-vdW-DF2": 6.5, "RPBE": 6.1, "ωB97M-V": 5.7}, "spread_in_decades": 1.3}]}]}, "states": {"about": "All of these are r²SCAN+rVV10's, unless a key names another method. An atom's number is its place in the cell, and a bonded neighbour is any atom within about 1.3 times the sum of the covalent radii, which at a saddle can be a mere contact. Energies count from the surface before the step, with any arriving gas far away. An imaginary wavenumber is from DFT's curvature along a direction that the optimiser's model gave, so its size is a lower limit. A slab's gap and edges are those of the whole thin slab at its k-points, surface states and underside included, so they aren't the material's own. Those points omit Γ, so they can overstate even the slab's gap, and serve only to compare states. Where a molecule has no bound empty level, its LUMO is a state of its box. The dipole is the whole cell's, and is positive where its positive end is on top.", "in_order": [{"state": "the surface before the step", "is": "a minimum", "bonded_neighbours_Å": {"In49": "P59 2.51, P55 2.51, P43 2.52", "In51": "P55 2.51, P57 2.51, P45 2.52"}, "bader_charges_e": {"In49": 0.87, "In51": 0.87}, "gap_eV": {"r²SCAN+rVV10": 1.87, "HSE06-D3(BJ)": 2.25}, "band_edges_from_the_vacuum_eV": {"r²SCAN+rVV10": {"highest_filled": -5.66, "lowest_empty": -3.79}, "HSE06-D3(BJ)": {"highest_filled": -5.86, "lowest_empty": -3.61}}, "dipole_e_Å": 0.0}, {"state": "the arriving gas", "is": "a molecule of SF₄", "lengths_Å": {"F64–S61": 1.66}, "bonded_neighbours_Å": {"S61": "F62 1.56, F63 1.56, F65 1.66, F64 1.66", "F64": "S61 1.66"}, "bader_charges_e": {"S61": 2.69, "F64": -0.66}, "homo_lumo_gap_eV": {"r²SCAN+rVV10": 5.69, "HSE06-D3(BJ)": 7.04}}, {"state": "the path's start", "is": "a minimum", "energy_eV": -0.88, "lengths_Å": {"F64–S61": 2.05, "In49–F64": 2.17, "In51–S61": 3.9}, "bonded_neighbours_Å": {"In49": "F64 2.17, P55 2.54, P43 2.54, P59 2.55", "In51": "P55 2.49, P57 2.50, P45 2.54", "S61": "F62 1.56, F65 1.61, F63 1.62, F64 2.05, P56 2.65", "F64": "S61 2.05, In49 2.17"}, "bader_charges_e": {"In49": 1.11, "In51": 0.86, "S61": 2.33, "F64": -0.7, "sum over the atoms from the gas": -0.4}, "gap_eV": {"r²SCAN+rVV10": 1.86, "HSE06-D3(BJ)": 2.26}, "dipole_e_Å": -0.12, "other_bonds_since_the_reactants": "P56–S61 formed"}, {"state": "the saddle", "is": "a saddle", "energy_eV": -0.78, "lengths_Å": {"F64–S61": 2.15, "In49–F64": 2.13, "In51–S61": 3.45}, "imaginary_wavenumber_per_cm": 82, "bonded_neighbours_Å": {"In49": "F64 2.13, P55 2.53, P43 2.56, P59 2.56", "In51": "P55 2.49, P57 2.52, P45 2.59", "S61": "F62 1.56, F65 1.61, F63 1.76, P56 2.46", "F64": "In49 2.13"}, "bader_charges_e": {"In49": 1.13, "In51": 0.95, "S61": 2.05, "F64": -0.71, "sum over the atoms from the gas": -0.66}, "gap_eV": {"r²SCAN+rVV10": 1.88, "HSE06-D3(BJ)": 2.27}, "dipole_e_Å": -0.18, "other_bonds_since_the_reactants": "P56–S61 formed"}, {"state": "the path's end", "is": "a minimum", "energy_eV": -1.61, "lengths_Å": {"F64–S61": 2.22, "In49–F64": 2.14, "In51–S61": 4.1}, "bonded_neighbours_Å": {"In49": "F64 2.14, P55 2.53, P43 2.55, P59 2.57", "In51": "F63 2.14, P55 2.53, P45 2.55, P57 2.57", "S61": "F65 1.61, F62 1.61, P56 2.23", "F64": "In49 2.14"}, "bader_charges_e": {"In49": 1.13, "In51": 1.13, "S61": 1.6, "F64": -0.74, "sum over the atoms from the gas": -1.21}, "gap_eV": {"r²SCAN+rVV10": 1.64, "HSE06-D3(BJ)": 2.11}, "dipole_e_Å": -0.08, "other_bonds_since_the_reactants": "In51–F63 and P56–S61 formed, and S61–F63 parted"}]}, "structures": {"about": "Positions in Å of the reacting groups and the atoms that hold them, with the vacuum along +z. The minima and saddles are r²SCAN+rVV10's. The slab is periodic in its plane, so two bonded atoms may be printed a cell apart.", "the path's start": "P43 4.15 -1.45 12.42; P45 8.32 -1.47 12.49; In49 4.21 0.20 14.35; In51 8.33 0.45 14.16; P55 6.25 1.65 14.80; P56 6.21 -4.31 14.60; P57 10.43 1.66 14.79; P59 2.14 1.60 14.82; S61 6.33 -2.21 16.21; F62 5.47 -3.06 17.19; F63 6.42 -1.01 17.30; F64 4.50 -1.44 15.72; F65 7.73 -2.81 16.74", "the saddle": "P43 4.16 -1.45 12.42; P45 8.31 -1.44 12.57; In49 4.24 0.20 14.37; In51 8.27 0.46 14.31; P55 6.20 1.76 14.77; P56 6.24 -4.37 14.56; P57 10.42 1.66 14.82; P59 2.14 1.58 14.82; S61 6.69 -2.26 15.73; F62 6.14 -2.75 17.10; F63 7.26 -0.79 16.53; F64 4.70 -1.44 15.65; F65 8.16 -2.83 15.99", "the path's end": "P43 4.12 -1.43 12.35; P45 8.36 -1.43 12.35; In49 4.24 0.08 14.39; In51 8.25 0.08 14.39; P55 6.24 1.55 14.86; P56 6.24 -4.29 14.41; P57 10.34 1.51 14.84; P59 2.15 1.51 14.84; S61 6.24 -2.99 16.22; F62 5.08 -3.83 16.96; F63 7.92 -1.76 15.44; F64 4.57 -1.76 15.44; F65 7.41 -3.83 16.96"}, "notes_on_the_results": {"doubts": ["By the path's end, S61–F63 parted too. The search didn't ask for that, and the energies include it.", "At the saddle none of the step's own bonds is clearly forming or breaking: each is either well beyond a bond's length or little changed by the unstable mode, in which F63 moves most. So it's either a very loose saddle or that of another motion on the way, such as a group's turning. Values that rest on it are this path's, and a better path may lie lower."]}, "run_times": ["search for the step's paths with the learned potential PET-MAD and D3(BJ) (65 atoms): 1,135 s on 16 vCPUs (Intel Xeon).", "starts for a second search with the learned potential PET-MAD and D3(BJ) (65 atoms): 151 s on 8 vCPUs (Intel Xeon).", "searches for saddles and their ends with a learned potential, and not DFT (65 atoms): 57 s on one shared H100.", "single points on a second search's paths with the learned potential PET-MAD and D3(BJ) (65 atoms): 35 s on 4 vCPUs (Intel Xeon).", "r²SCAN+rVV10 relaxation, with the learned potential PET-MAD choosing the steps, 10 runs (60 to 65 atoms): 49 to 253 s each on 16 vCPUs (AMD EPYC, AMD EPYC 9755, Intel Xeon, Intel Xeon 6975P-C).", "r²SCAN+rVV10 single point, with a search for lower electronic states, 13 runs (60 to 65 atoms): 73 to 433 s each on 16 vCPUs (AMD EPYC, AMD EPYC 9755, Intel Xeon, Intel Xeon 6975P-C).", "r²SCAN+rVV10 relaxation of a molecule in the DFT code, with the learned potential PET-MAD choosing the steps (5 atoms): 26 s on 8 vCPUs (AMD EPYC).", "r²SCAN+rVV10 single point of a molecule in the DFT code, with a search for lower electronic states (5 atoms): 24 s on 8 vCPUs (AMD EPYC).", "r²SCAN+rVV10 search for saddles and their ends in the DFT code, with the learned potential PET-MAD choosing the steps (65 atoms): 1,725 s on 16 vCPUs (AMD EPYC).", "rev-vdW-DF2 single point, with a search for lower electronic states, 2 runs (60 to 65 atoms): 58 to 187 s each on 16 vCPUs (AMD EPYC, AMD EPYC 9755).", "RPBE single point, with a search for lower electronic states, 2 runs (60 to 65 atoms): 44 to 80 s each on 16 vCPUs (AMD EPYC, Intel Xeon 6975P-C).", "HSE06-D3(BJ) single point, with a search for lower electronic states, 2 runs (60 to 65 atoms): 24 to 26 s each on one H100.", "ωB97M-V single point, with a search for lower electronic states (65 atoms): 70 s on one H100.", "rev-vdW-DF2 single point of a molecule in the DFT code, with a search for lower electronic states (5 atoms): 17 s on 8 vCPUs (AMD EPYC).", "RPBE single point of a molecule in the DFT code, with a search for lower electronic states (5 atoms): 8 s on 8 vCPUs (AMD EPYC).", "HSE06-D3(BJ) single point of a molecule in the DFT code, with a search for lower electronic states (5 atoms): 17 s on 8 vCPUs (AMD EPYC).", "ωB97M-V single point of a molecule in the DFT code, with a search for lower electronic states (5 atoms): 55 s on 8 vCPUs (AMD EPYC).", "ωB97M-V single point, with a search for lower electronic states (60 atoms): 61 s on one H200.", "rev-vdW-DF2 single points on 3 structures in the DFT code, with a search for lower electronic states (65 atoms): 268 s on 16 vCPUs (AMD EPYC).", "RPBE single points on 3 structures in the DFT code, with a search for lower electronic states (65 atoms): 217 s on 16 vCPUs (AMD EPYC).", "HSE06-D3(BJ) single points on 3 structures in the DFT code, with a search for lower electronic states (65 atoms): 2,113 s on 16 vCPUs (Intel Xeon).", "ωB97M-V single points on 3 structures in the DFT code, with a search for lower electronic states (65 atoms): 210 s on one H100.", "r²SCAN+rVV10 force constants by finite differences in the DFT code, 4 runs (60 to 65 atoms): 1,098 to 2,228 s each on 16 vCPUs (AMD EPYC 9755, Intel Xeon 6975P-C).", "r²SCAN+rVV10 force constants by finite differences in the DFT code (5 atoms): 89 s on 8 vCPUs (AMD EPYC)."]}